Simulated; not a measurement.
{"material": "amorphous SiO₂/largely crystalline HfO₂ with an oxide layer of 50% Y and 50% Zr", "family": "dipole layers between amorphous silica and largely crystalline hafnia", "design": {"dopant": "Y", "codopant": "Zr", "share": 50}, "added_cations_1e14_per_cm2": {"Y": 3.63, "Zr": 3.63}, "method": "Learned potentials made this structure. NEP89 quenched the two films, and PET-MAD relaxed them, and then, with every mass set to 25 u, melted the middle of the stack at 5000 K, held it at 3200 K for 4.5 ps, cooled it to 1400 K in 9 ps and then to 100 K, and relaxed it. r²SCAN at 500 eV (PAW, Γ point, dipole correction) then relaxed it for up to 12 steps, towards 0.12 eV/Å. Atoms tagged 0 stayed where the potentials put them, and those tagged 2 moved as one body. The undoped stacks' and crystalline oxides' values were calculated beforehand in the DFT code, with the same PAW files. A threshold shift is the vacuum step of a blank, which is the same stack with a layer of HfO₂, less this stack's.", "check_against_measurements": "This method missed its check: for six elements, differences between mean shifts were 0.32 V off, where 0.25 was allowed and predicting no change gives 0.44. That supports a large change's direction, and not its size. The other quantities are unchecked. Measured with Y alone, in other stacks: −0.14 V for 0.1 nm of its oxide, and −0.22 V for 0.7 nm (Zheng et al., IEEE Transactions on Electron Devices, 2022). No measured shift was compared for Zr.", "limits": "There is no silicon channel, gate metal or fixed charge, and the layer was put at the interface by hand. The potentials have no explicit long-range electrostatics. PET-MAD's energies favour large dipoles more than r²SCAN's do, so it probably exaggerates differences between layers. The slab's free faces can set its gap. The melt's height is fixed by an assumed volume for each oxide, which the added thickness mostly repeats.", "note": "This is one small glass. Its step scatters from glass to glass by 0.6 to 1.2 V, depending on the layer, so only the mean of many is a prediction. A state's shares are as the DFT code divides it among the atoms, and another division would give other shares.", "zero_of_the_shifts": "The blank only adds HfO₂ to HfO₂, which should shift nothing, yet its vacuum step lies 0.26 ± 0.05 V from that of the stack with no layer, for an unknown cause. So the zero of these shifts is unsure by about that much, and those from the blank were mostly more negative than the measured ones.", "threshold_shift_of_all_cells_V": {"mean": -0.286, "standard_error": 0.068, "cells": 128, "mean_from_the_stack_with_no_layer": -0.021}, "r2SCAN": {"vacuum_step_hafnia_less_silica_eV": -2.302, "slab_gap_eV": 3.71, "highest_filled_state_shares": {"O": 0.95, "Si": 0.03, "Hf": 0.01, "Y": 0.01, "Zr": 0.0}, "lowest_empty_state_shares": {"O": 0.39, "Si": 0.0, "Hf": 0.24, "Y": 0.01, "Zr": 0.35}, "threshold_shift_V": 1.026, "largest_force_left_eV_per_angstrom": 0.106, "dopants": {"Y": {"effective_coordination_number": 5.13, "oxygen_bond_angstrom": 2.258, "share_of_its_oxygens_on_Si": 0.35, "share_of_its_oxygens_on_Hf": 0.55}, "Zr": {"effective_coordination_number": 5.7, "oxygen_bond_angstrom": 2.103, "share_of_its_oxygens_on_Si": 0.05, "share_of_its_oxygens_on_Hf": 0.79}}, "Si_O_Si_bridges": 45, "oxygens_on_one_Si": 6, "O_O_bonds": 0}, "structure_from_the_learned_potentials": {"cell_angstrom": [10.5, 10.5, 29.0], "elements": "O O O O O O Si O Si Si Si O O O O O Si Si Si O O O O O O Si Si Si O O O Si O O O O Si O O O O Si O O O O Si Si O O Si Si O O Si O O O O O Si Si Si Si O O O Si O O O Si O O Hf O O Hf Hf Hf O O O Hf O O O O Hf O O O Hf O O Hf O O O O Hf O Hf O O Hf O O O O O O Hf Hf Hf O Hf Hf O O O Hf Hf O Hf O O O Hf O Hf O O O O O O O O Hf Hf O O Hf O O Y O O O Zr O O O Y Zr Y O Zr Y Zr O O O O O", "tags": "0100011001001011101011011001110111101000011011110111000011000001101010102222111211211221221221212221112212222111221111111222111212112121212222111111111111111111111111", "positions_angstrom": [[2.609, 7.785, 8.144], [7.122, 10.454, 16.554], [5.663, 5.964, 8.361], [4.306, 8.141, 6.195], [8.296, 1.01, 6.032], [8.909, 6.359, 14.044], [9.907, 2.356, 11.378], [8.242, 5.737, 7.356], [5.286, 4.387, 8.294], [9.765, 7.567, 13.239], [10.488, 8.053, 6.309], [6.395, 3.799, 7.285], [3.478, 2.962, 11.626], [2.153, 3.563, 5.575], [5.226, 3.874, 9.797], [1.11, 9.609, 9.493], [2.089, 3.794, 11.506], [8.825, 5.439, 5.869], [1.281, 8.057, 9.043], [3.838, 4.085, 7.632], [4.502, 1.362, 9.751], [2.262, 5.242, 12.186], [0.274, 1.742, 5.865], [8.644, 2.461, 12.382], [4.736, 9.84, 12.343], [6.728, 1.001, 6.362], [0.624, 3.317, 6.11], [3.792, 8.877, 13.281], [7.67, 6.971, 9.668], [10.043, 0.819, 10.793], [6.477, 1.127, 7.99], [5.577, 0.348, 9.098], [0.811, 7.141, 13.047], [6.462, 10.226, 10.302], [6.087, 2.344, 11.608], [6.797, 8.0, 7.379], [0.767, 3.237, 9.158], [1.538, 8.068, 5.791], [9.853, 0.628, 8.06], [2.889, 5.972, 6.12], [6.051, 10.086, 5.938], [1.935, 6.825, 11.94], [1.37, 1.721, 9.183], [4.785, 4.361, 5.216], [2.576, 9.739, 13.829], [1.824, 4.158, 9.94], [4.79, 2.633, 10.73], [0.314, 0.498, 9.383], [9.567, 6.902, 5.571], [9.848, 3.253, 9.991], [6.283, 9.828, 11.867], [7.648, 7.044, 11.286], [9.976, 4.324, 5.54], [4.895, 9.647, 8.26], [7.15, 6.618, 8.173], [6.222, 2.207, 5.378], [7.005, 5.47, 16.155], [1.432, 7.18, 10.411], [7.487, 4.775, 5.106], [0.604, 3.731, 7.664], [3.409, 4.463, 6.098], [5.507, 8.925, 6.941], [6.265, 3.812, 5.664], [7.11, 1.967, 12.805], [9.151, 7.499, 11.725], [0.049, 7.833, 7.961], [0.816, 2.905, 12.067], [2.859, 7.511, 6.56], [7.003, 5.833, 12.095], [9.984, 9.557, 5.96], [7.155, 0.32, 12.804], [9.77, 0.587, 6.453], [8.934, 3.614, 21.88], [1.942, 8.865, 21.887], [7.185, 10.279, 22.365], [3.685, 1.219, 23.894], [0.269, 4.774, 20.046], [3.884, 0.708, 18.195], [1.862, 3.395, 19.735], [5.436, 2.366, 23.468], [0.152, 2.209, 20.148], [3.617, 2.273, 19.575], [3.69, 8.91, 23.845], [10.156, 2.512, 16.267], [3.685, 4.754, 20.25], [1.938, 6.144, 22.077], [7.188, 6.47, 23.889], [2.171, 7.316, 18.168], [7.186, 5.029, 22.364], [1.937, 3.616, 21.882], [1.184, 2.471, 17.897], [5.44, 3.612, 21.881], [3.686, 10.278, 22.368], [8.139, 7.759, 17.966], [8.936, 8.863, 21.883], [8.948, 3.491, 19.728], [0.188, 6.47, 23.891], [5.435, 0.892, 22.079], [7.187, 1.22, 23.89], [6.494, 2.564, 14.152], [5.654, 9.005, 16.386], [8.987, 2.124, 18.082], [8.936, 2.367, 23.465], [3.688, 3.661, 23.839], [5.722, 2.076, 17.986], [1.939, 7.614, 23.469], [1.937, 0.893, 22.079], [0.186, 1.221, 23.892], [3.689, 6.468, 23.89], [7.255, 2.245, 19.974], [10.142, 6.996, 16.592], [3.74, 7.463, 20.132], [0.187, 10.28, 22.368], [3.687, 5.029, 22.363], [8.809, 8.536, 19.764], [0.072, 7.514, 19.584], [5.474, 3.337, 19.732], [3.777, 6.105, 18.668], [7.2, 4.739, 20.146], [3.453, 1.954, 16.607], [9.662, 8.885, 14.119], [5.438, 7.616, 23.465], [1.937, 2.366, 23.467], [0.186, 8.911, 23.843], [5.433, 8.621, 19.864], [3.693, 10.0, 20.163], [8.6, 3.405, 15.541], [8.937, 0.89, 22.077], [1.972, 8.72, 19.733], [5.435, 8.864, 21.88], [7.283, 0.742, 18.494], [7.192, 9.986, 20.222], [5.438, 6.141, 22.075], [1.302, 2.416, 15.066], [7.184, 8.912, 23.84], [5.539, 10.001, 18.385], [7.187, 3.663, 23.841], [3.888, 9.969, 16.48], [0.184, 3.662, 23.838], [0.187, 5.03, 22.364], [8.938, 7.616, 23.468], [8.938, 6.142, 22.077], [1.952, 10.281, 18.304], [0.177, 0.768, 18.685], [0.28, 9.946, 20.272], [7.136, 8.097, 15.401], [8.967, 9.066, 16.143], [2.285, 4.765, 18.111], [3.288, 7.635, 12.326], [5.296, 7.438, 17.931], [2.47, 3.647, 16.233], [7.04, 7.366, 20.106], [10.462, 0.464, 16.432], [0.387, 4.506, 16.386], [6.394, 6.695, 13.993], [0.461, 6.073, 18.137], [5.964, 3.392, 16.007], [5.385, 4.771, 18.276], [7.113, 6.083, 18.402], [2.075, 0.335, 15.504], [9.028, 5.394, 15.763], [4.758, 8.232, 14.474], [4.093, 4.485, 15.588], [6.748, 8.272, 12.018], [9.034, 10.065, 18.433], [8.908, 5.018, 18.181]]}, "structure_after_r2SCAN": {"cell_angstrom": [10.5, 10.5, 29.0], "elements": "O O O O O O Si O Si Si Si O O O O O Si Si Si O O O O O O Si Si Si O O O Si O O O O Si O O O O Si O O O O Si Si O O Si Si O O Si O O O O O Si Si Si Si O O O Si O O O Si O O Hf O O Hf Hf Hf O O O Hf O O O O Hf O O O Hf O O Hf O O O O Hf O Hf O O Hf O O O O O O Hf Hf Hf O Hf Hf O O O Hf Hf O Hf O O O Hf O Hf O O O O O O O O Hf Hf O O Hf O O Y O O O Zr O O O Y Zr Y O Zr Y Zr O O O O O", "tags": "0100011001001011101011011001110111101000011011110111000011000001101010102222111211211221221221212221112212222111221111111222111212112121212222111111111111111111111111", "positions_angstrom": [[2.609, 7.785, 8.144], [7.714, 10.715, 16.212], [5.663, 5.964, 8.361], [4.306, 8.141, 6.195], [8.296, 1.01, 6.032], [9.163, 6.636, 13.835], [9.994, 2.353, 11.328], [8.242, 5.737, 7.356], [5.286, 4.387, 8.294], [9.998, 7.782, 12.963], [10.488, 8.053, 6.309], [6.395, 3.799, 7.285], [3.553, 2.93, 11.67], [2.153, 3.563, 5.575], [5.242, 3.844, 9.791], [1.122, 9.588, 9.495], [2.175, 3.772, 11.493], [8.825, 5.439, 5.869], [1.29, 8.048, 9.031], [3.838, 4.085, 7.632], [4.556, 1.306, 9.818], [2.356, 5.228, 12.168], [0.274, 1.742, 5.865], [8.736, 2.478, 12.309], [4.883, 9.828, 12.238], [6.728, 1.001, 6.362], [0.624, 3.317, 6.11], [3.999, 8.835, 13.191], [7.707, 6.978, 9.631], [10.108, 0.817, 10.771], [6.477, 1.127, 7.99], [5.615, 0.324, 9.094], [1.022, 7.249, 12.942], [6.594, 10.212, 10.231], [6.153, 2.352, 11.628], [6.797, 8.0, 7.379], [0.851, 3.217, 9.132], [1.538, 8.068, 5.791], [9.853, 0.628, 8.06], [2.889, 5.972, 6.12], [6.051, 10.086, 5.938], [2.121, 6.818, 11.863], [1.421, 1.69, 9.132], [4.785, 4.361, 5.216], [2.77, 9.669, 13.76], [1.935, 4.104, 9.922], [4.852, 2.607, 10.744], [0.347, 0.485, 9.35], [9.567, 6.902, 5.571], [9.939, 3.261, 9.966], [6.438, 9.821, 11.791], [7.82, 7.072, 11.226], [9.976, 4.324, 5.54], [4.895, 9.647, 8.26], [7.15, 6.618, 8.173], [6.222, 2.207, 5.378], [7.532, 5.676, 15.937], [1.549, 7.145, 10.367], [7.487, 4.775, 5.106], [0.604, 3.731, 7.664], [3.409, 4.463, 6.098], [5.507, 8.925, 6.941], [6.265, 3.812, 5.664], [7.245, 1.962, 12.751], [9.35, 7.59, 11.48], [0.049, 7.833, 7.961], [0.89, 2.898, 12.044], [2.859, 7.511, 6.56], [7.249, 5.857, 12.082], [9.984, 9.557, 5.96], [7.274, 0.32, 12.751], [9.77, 0.587, 6.453], [9.546, 3.914, 21.486], [2.554, 9.165, 21.493], [7.797, 10.579, 21.971], [4.297, 1.519, 23.5], [0.877, 5.083, 19.656], [4.494, 1.082, 17.833], [2.458, 3.707, 19.324], [6.048, 2.666, 23.074], [0.752, 2.514, 19.739], [4.219, 2.596, 19.246], [4.302, 9.21, 23.451], [10.754, 2.801, 15.838], [4.26, 5.077, 19.87], [2.55, 6.444, 21.683], [7.8, 6.77, 23.496], [2.77, 7.646, 17.782], [7.798, 5.329, 21.97], [2.549, 3.916, 21.489], [1.821, 2.76, 17.496], [6.052, 3.912, 21.487], [4.298, 10.578, 21.975], [8.75, 8.019, 17.606], [9.548, 9.163, 21.49], [9.562, 3.783, 19.332], [0.8, 6.77, 23.498], [6.047, 1.192, 21.686], [7.799, 1.52, 23.496], [6.763, 2.56, 14.139], [6.164, 9.326, 16.038], [9.596, 2.428, 17.672], [9.548, 2.667, 23.071], [4.3, 3.961, 23.445], [6.325, 2.342, 17.705], [2.551, 7.914, 23.076], [2.549, 1.193, 21.685], [0.798, 1.521, 23.498], [4.301, 6.768, 23.496], [7.895, 2.549, 19.602], [10.729, 7.275, 16.184], [4.33, 7.778, 19.756], [0.799, 10.58, 21.974], [4.299, 5.329, 21.97], [9.407, 8.828, 19.375], [0.682, 7.836, 19.198], [6.085, 3.63, 19.393], [4.355, 6.414, 18.294], [7.796, 5.043, 19.77], [4.183, 2.566, 16.322], [9.926, 9.189, 13.686], [6.05, 7.916, 23.072], [2.549, 2.666, 23.074], [0.798, 9.211, 23.449], [6.028, 8.917, 19.478], [4.292, 10.322, 19.777], [9.224, 3.684, 15.073], [9.549, 1.19, 21.683], [2.58, 9.039, 19.335], [6.047, 9.164, 21.487], [7.91, 1.023, 18.111], [7.796, 10.286, 19.823], [6.05, 6.441, 21.681], [1.951, 2.741, 14.688], [7.796, 9.212, 23.446], [6.1, 10.301, 18.01], [7.799, 3.963, 23.448], [4.548, 10.552, 16.027], [0.796, 3.962, 23.445], [0.799, 5.33, 21.971], [9.55, 7.916, 23.074], [9.55, 6.442, 21.684], [2.581, 10.589, 17.872], [0.793, 1.069, 18.267], [0.916, 10.272, 19.874], [7.544, 8.323, 15.109], [9.469, 9.325, 15.746], [2.864, 5.097, 17.716], [3.513, 7.569, 12.26], [5.881, 7.735, 17.584], [3.033, 4.082, 15.794], [7.637, 7.676, 19.75], [11.055, 0.759, 16.038], [0.948, 4.788, 16.04], [6.624, 6.718, 13.958], [1.049, 6.409, 17.74], [6.277, 3.659, 15.816], [5.944, 5.043, 17.937], [7.686, 6.365, 18.055], [2.644, 0.664, 15.148], [9.54, 5.634, 15.462], [5.03, 8.302, 14.379], [4.656, 5.049, 15.19], [6.937, 8.287, 11.982], [9.655, 10.349, 18.045], [9.497, 5.32, 17.813]]}, "run_times": ["melt and quench of 2 cells with the learned potential PET-MAD, 64 runs (166 atoms): 2,063 to 6,118 s each on 4 vCPUs (AMD EPYC, Intel Xeon).", "r²SCAN relaxation, 128 runs (166 atoms): 125 to 1,102 s each on 16 vCPUs (AMD EPYC, Intel Xeon).", "HSE06 single point, 4 runs (166 atoms): 423 to 1,475 s each on 16 vCPUs (AMD EPYC, Intel Xeon)."]}